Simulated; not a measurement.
{"formula": "HfRhAu2", "space_group": "Cmcm", "property": "optical response and colour of a metal", "method": {"name": "r²SCAN", "program": "dft", "known_error": "In our tests on 21 metals, its reflectance near 633 nm missed the measured one by 4 percentage points in the median, but by 19 to 28 in copper, TiN and AuAl₂, and in an earlier test by 38 in VN."}, "notes": ["The spectrum is that of independent particles, without local fields or spin–orbit coupling. The free electrons' damping isn't calculated, but taken as 0.1 eV. The transitions between bands are smeared by 0.1 eV, and their lifetimes, which would smooth peaks and dips, are left out.", "A reflectance is a flat surface's at normal incidence, and the colour is that of its mirror reflection in daylight. They and ε are means over polarisations. The film is free-standing and has that mean ε, and the sunlight is AM1.5G. The sphere is far smaller than the wavelength, and a value for a range is a mean over photon energy.", "r²SCAN puts the filled d bands of Au too high, so any transitions from them begin too low, in a true metal by some tenths of an eV.", "The lowest plasmon is taken as the first energy at which ε₁ rises through zero with an ε₂ under 2, or under 5 if that zero is sharp. The strongest peak of energy loss can lie far higher. Over 8 eV ε₁ often grazes zero, so the plasmon can be many eV wide, and another zero could have counted. Its energy hasn't been tested against measurement."], "caution": "The crystal's structure or ground state is in some doubt; see the notes after the results.", "structure": {"cell": {"a": 5.604, "b": 10.042, "c": 4.789}, "sites": [["Hf", "4c", 0, 0.1792, 0.25], ["Rh", "4c", 0, 0.6734, 0.25], ["Au", "8g", 0.25, 0.9227, 0.25]], "relaxed_in": "r²SCAN", "starting_structure": "a calculated one from the Alexandria database"}, "values": {"unscreened_plasma_energy_of_free_electrons_eV": 3.61, "least_unscreened_plasma_energy_over_polarisations_eV": 3.21, "polarisation_of_plasmon_and_onset": "along c", "lowest_plasmon_eV": 11.91, "interband_onset_eV": null, "reflectance_percent": {"450 nm": 56, "550 nm": 56, "633 nm": 52, "650 nm": 52}, "permittivity_at_633_nm": {"ε1": 12, "ε2": 24}, "interband_ε2": {"0.5 eV": 25, "0.75 eV": 25, "1 eV": 28, "1.25 eV": 27, "1.5 eV": 26, "2 eV": 24, "3 eV": 20, "5 eV": 10}, "colour_CIELAB": {"L*": 79, "a*": -3, "b*": -1, "C*": 3}, "sunlight_absorbed_by_an_opaque_piece_percent": 45, "daylight_through_a_10_nm_film_percent": 15, "width_of_hyperbolic_range_eV": 0.0, "absorption_of_a_small_sphere_in_water_um2_per_um3": {"400 to 700 nm": 9.8, "700 to 1350 nm": 4.0}, "mean_interband_ε2_from_800_to_2500_nm": 26}, "ground_state": {"method": "r²SCAN", "program": "dft", "energy_above_hull_meV_per_atom": 27, "magnetic_order": "none"}, "notes_on_the_results": {"notes": ["The free electrons' plasma energy is 3.61 eV (3.4 along a, 3.2 along b and 4.2 along c). The plasmon is given for light polarised along c, where the crystal conducts best. That polarisation's ε₁ first rises through zero at 0.77 eV, but with an ε₂ of 21 that is too damped to count as a plasmon. The lowest zero that is sharp, or has little loss, is the plasmon at 11.91 eV.", "Up to 8 eV, the mean ε₂ of the transitions between bands has local peaks of 28 at 1.0 eV and 30 at 2.3 eV. For light polarised along c, the ε₂ of the transitions between bands is already over 1 at 0.3 eV, the lowest energy that is looked at, so no onset is given. A clear window, in which it stays under 1 just above the plasmon, is looked for only where the plasmon lies under 5 eV.", "At 633 nm, depending on the polarisation, it reflects 55% along a, 52% along b and 48% along c, a contrast of 7 points.", "The absorption of a small sphere of it in water has no strong, clear peak between 0.5 and 5 eV, but rises to 51 μm² per μm³ by 5 eV. The sphere's plasmon needs ε₁ near −3.5 and a small ε₂.", "From 2.58 eV to 3.39 eV, ε₁ is negative for one polarisation and positive for another, and that is the widest of several such stretches. But to count as hyperbolic it has to be larger in size than ε₂ in both, and no such range is 0.05 eV wide. Within that stretch it comes nearest at 2.96 eV, where ε is −3.4 + 26i along a, −3.2 + 19i along b and 3.5 + 16i along c.", "The remaining notes are on the crystal's structure and ground state.", "The crystal lies 27 meV per atom above another structure of this formula, one from Alexandria in space group P4/nmm."]}, "run_times": {"this_property": ["r²SCAN single point with independent-particle optics (8 atoms, 504 k-points, 252-point k-mesh for the optics, 143 bands, k·p interpolation between the k-points): 3.1 min on 4 vCPUs (Intel Xeon)."]}}